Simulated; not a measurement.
{"material": "amorphous Ni₆₉Si₁₉Mg₁₂", "nominal_atomic_percent": {"Mg": 12.0, "Ni": 69.0, "Si": 19.0}, "how_its_cells_were_made": "The learned potential PET-MAD-S 1.6 cooled 6 melts of about 100 atoms (starting temperature 1800 to 1900 K) at 20 to 21 K/ps, with its pressure corrected to DFT's, to 45% of their starting temperature, and then to 300 K in a few ps. VASP, in r²SCAN at one k-point, without spin, then relaxed each glass's atoms and volume at 0 K. So fast a quench leaves more disorder than a real glass has, and the composition may really crystallise or unmix.", "cell": "Number 3 of 6. One cell's values scatter about the glass's.", "atoms_in_the_cell": {"Mg": 12, "Ni": 69, "Si": 19}, "structure": {"method": "A learned potential's quench, relaxed in r²SCAN by VASP.", "cubic_cell_side_angstrom": 10.495, "positions_angstrom": {"Mg": [[7.36, 4.36, 4.99], [0.09, 5.98, 10.01], [9.62, 1.67, 8.23], [7.69, 6.76, 6.75], [6.17, 4.98, 2.04], [1.18, 9.47, 4.5], [1.87, 8.14, 10.1], [2.46, 5.34, 4.26], [7.08, 0.94, 7.48], [2.93, 3.78, 8.37], [0.77, 4.97, 2.1], [7.47, 0.48, 1.56]], "Ni": [[3.43, 9.85, 5.62], [3.51, 4.59, 1.99], [7.94, 3.24, 1.45], [2.42, 6.85, 1.92], [6.26, 2.32, 3.06], [5.38, 2.75, 8.76], [3.08, 8.1, 7.61], [9.67, 9.69, 2.91], [10.11, 6.57, 7.44], [5.53, 8.32, 4.77], [1.57, 1.75, 8.84], [1.97, 2.67, 3.4], [7.15, 9.22, 6.26], [10.11, 1.26, 0.25], [0.53, 0.21, 6.63], [4.49, 0.64, 0.94], [0.36, 4.04, 8.56], [9.08, 9.22, 7.63], [1.41, 9.08, 1.96], [1.81, 6.24, 8.3], [4.08, 1.57, 6.91], [5.46, 5.88, 5.54], [10.35, 7.35, 1.47], [7.65, 8.89, 3.85], [8.83, 4.9, 2.98], [8.8, 2.23, 5.82], [1.51, 7.2, 5.89], [8.4, 5.64, 0.7], [5.75, 5.23, 8.06], [2.91, 3.41, 5.73], [7.74, 2.12, 9.8], [2.08, 0.3, 0.25], [2.51, 5.35, 10.46], [9.69, 5.85, 5.12], [1.13, 4.93, 6.39], [7.54, 0.67, 4.25], [10.25, 2.77, 2.16], [4.75, 3.97, 4.13], [4.79, 4.77, 10.3], [9.69, 8.2, 5.47], [6.04, 8.99, 0.56], [5.77, 2.66, 0.7], [2.91, 0.35, 2.88], [10.48, 1.27, 4.3], [2.47, 10.23, 8.01], [4.16, 9.11, 9.64], [8.03, 8.03, 1.5], [6.54, 6.8, 9.81], [6.03, 0.43, 9.66], [3.27, 8.43, 3.55], [1.18, 3.24, 0.22], [7.37, 3.47, 7.47], [0.31, 10.04, 9.15], [8.56, 5.22, 8.74], [7.08, 6.54, 3.88], [5.36, 10.16, 3.08], [6.25, 2.24, 5.53], [4.18, 1.61, 4.44], [4.56, 6.38, 3.35], [0.75, 2.63, 6.55], [10.4, 3.72, 4.51], [0.81, 7.21, 3.64], [4.49, 6.99, 0.84], [5.4, 7.55, 7.41], [8.82, 7.77, 9.65], [5.0, 9.92, 7.53], [8.36, 10.25, 9.72], [3.41, 2.75, 0.15], [3.52, 5.65, 6.84]], "Si": [[4.07, 6.59, 9.08], [9.9, 9.37, 0.62], [6.84, 8.87, 8.68], [9.13, 7.22, 3.35], [4.06, 2.42, 2.34], [0.82, 0.81, 2.16], [5.55, 0.07, 5.35], [3.72, 7.46, 5.54], [2.16, 1.29, 5.41], [9.08, 10.34, 5.56], [6.91, 4.28, 9.88], [5.02, 3.77, 6.55], [8.55, 2.55, 3.52], [3.69, 9.11, 1.42], [5.91, 7.98, 2.52], [9.47, 3.55, 10.37], [9.44, 4.25, 6.79], [3.86, 1.02, 9.19], [0.77, 8.52, 7.55]]}}, "density": {"method": "The volume that VASP's r²SCAN gave after the learned potential's quench.", "known_error": "Against 31 measured amorphous metals it was 3% high on average, and its root-mean-square error in a change was 9%.", "g_per_cm3": 7.0}, "resistivity": {"method": "Calculated by the Kubo–Greenwood formula, in r²SCAN without spin, by our plane-wave PAW DFT code, at 500 eV on a shifted 3×3×3 mesh. The formula's delta function is broadened to a half-width of 0.1 eV at 1/e of its height. The conductivity is averaged over the axes. The structure is VASP's relaxed one, with no thermal motion, so the temperature enters only by the Fermi function. Spin–orbit coupling, localisation beyond the cell, and a real sample's impurities, voids and surfaces are left out.", "known_error": "It narrowly missed our bar on 93 measured amorphous metals with under 40% of Mn, Fe and Co. It was about 10% low on average, and the root-mean-square error of the logarithm was 26% (32% among films), against 53% for one constant. By a split made afterwards, the 71 that are based on transition metals give 21% against 28%, with 83% of clearly different pairs in the right order, where our bar is 85%. All ten that measure over 300 µΩ cm came out at 0.4 to 0.7 of that. Only one of the 93 held nitrogen, and none was a boride or phosphide of an early transition metal.", "at_300_k_microohm_cm": 107.0, "at_other_broadenings_microohm_cm": {"0.05 eV": 109.0, "0.2 eV": 109.0, "0.4 eV": 127.0}, "notes_on_the_results": {"cautions": ["Among the checked alloys that were calculated at 100 to 200 µΩ cm, one constant did as well as this method (22%), so a small difference from another such alloy may not be real."]}}, "density_of_states": {"method": "Our sums over the same levels, in r²SCAN without spin, by our plane-wave PAW DFT code, each broadened by exp(−x²/s²) with s = 0.15 eV, and counting both spins.", "known_error": "It wasn't checked against measurements. A measured Sommerfeld coefficient is larger than the bare one, by the electrons' coupling to vibrations and spins.", "at_the_fermi_level_per_ev_and_atom": 0.64}, "run_times": ["r²SCAN ground state and Kubo–Greenwood sums in our DFT code (100 atoms): 181 s on 16 vCPUs (AMD EPYC)."]}